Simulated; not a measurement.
{"fragment": "BBB", "formula": "B3", "face": "NiAl(110)", "about": "Part of a survey of atoms and small clusters of C, B, Si and P, some with N or O, which a precursor or co-reactant might leave in the thermal atomic layer deposition of NiAl on itself. The slab was cut from the crystal at rev-vdW-DF2's lattice (a = 2.881 Å), and is 6.2 Å thick, with its lowest 50% of atoms held and Al and Ni outermost. In rev-vdW-DF2 it had the lowest surface energy of 8 endings of 5 low-index faces that aren't polar, each in its smallest cell, at chemical potentials midway between those of the film's equilibria with its two neighbouring solids. In rev-vdW-DF2's tests of this slab with Cl, CO and an adatom, a finer k-mesh than the energies' moved an energy of adsorption by up to 0.02 eV (1.2%), a wider cell (where the site was the same) by 0.01 eV (1.1%), and more held layers by 0.04 eV (2.9%), where the percentages are of those energies' mean size.", "method": "Plane-wave PAW DFT. rev-vdW-DF2 made the structures and vibrations, from starts that learned potentials proposed, and r²SCAN+rVV10, optB88-vdW and RPBE are single points on those structures. optB88-vdW is close kin to rev-vdW-DF2, so their agreement shows little, and RPBE has no dispersion, so it binds large fragments too weakly. A star marks what is adsorbed. Each fragment is alone in its cell on a clean face, where a film that grows is crowded and rough. Energies are electronic, with no zero-point energy unless they say so. The slab is Al32Ni32, with its lowest 32 atoms held, in a cell of 0.94 nm² by 20 Å, with a dipole correction. Its k-mesh is 2×2 shifted for structures and 3×3 for energies, which are extrapolated from a Gaussian smearing of 0.2 eV. Each energy had a search for lower electronic states. rev-vdW-DF2's also tested for a magnet, and the other methods have spin only where it found one. Free molecules and solids were relaxed in rev-vdW-DF2 too, in cells and meshes of their own, and each method has one cutoff for them and the slab. Atoms count as bonded within 1.22 times the sum of their covalent radii plus 0.1 Å, and hollows of different stacking aren't told apart. Wavenumbers are with the slab held still, so by the reduced mass the stretch of a bond to one of its atoms is too low, by up to about half where that atom is much the lighter.", "search": "The learned potential PET-MAD relaxed 112 starts, which were made by docking it at random sites. It then tried 64 changes to the lowest. Another learned potential relaxed 144 more starts. DFT relaxed 2 of the proposed structures.", "known_errors": ["Against 9 binding energies of H, O and small molecules on Ru, Rh and Ir, derived from measurements, the mean absolute error was 0.33 eV (29% of the mean size) in rev-vdW-DF2, 0.49 (43%) in r²SCAN+rVV10, 0.33 (29%) in optB88-vdW and 0.29 (25%) in RPBE. In rev-vdW-DF2, all of them were too strong. RPBE's error is mostly that of NH₃ and two alkanes, which it binds too weakly or not at all. In rev-vdW-DF2, 7 differences between them of over 0.2 eV (0.61 on average) were 25% off, and 100% had the right sign. So rev-vdW-DF2 missed our pass mark (0.2 eV and 25%, with differences under 50% off and 85% right in sign). Trends between faces are barely tested. No measured case had a halogen, a precursor or a large ligand, or was on Mo or a compound.", "No measured case had B, Si, P, a bare cluster or a C–C scission, and the error in an energy of formation grows with each atom.", "A random 75 early fragments were searched again, about three times as hard and from another seed. In rev-vdW-DF2 that found a state over 0.1 eV lower (3% of a mean formation energy) in 6 of them, by at most 0.8 eV. The larger ones among them had had about 50 to 65 starts on PET-MAD, where later ones have 112."], "first_starts_that_became_something_else_on_PET-MAD": {"cyclo[BBB]*": 8}, "formation_energy_eV": {"reaction": "3 BH3(g) → BBB* + 4.5 H2(g)", "rev-vdW-DF2": -1.22, "r²SCAN+rVV10": -1.28, "optB88-vdW": -0.88, "RPBE": -0.61, "range": "0.67 eV, 67% of their mean size (0.40 eV without RPBE)", "signs": "agree"}, "formation_energy_per_atom_eV": {"rev-vdW-DF2": -0.41, "r²SCAN+rVV10": -0.43, "optB88-vdW": -0.29, "RPBE": -0.2}, "in_rev-vdW-DF2": {"bonded": "B to 2 Al and 2 Ni (×2); B to 1 Ni", "bonds_to_the_slab_Å": {"B1–Ni(s)": [1.93, 2.14], "B1–Al(s)": [2.33, 2.35], "B2–Ni(s)": [2.06], "B3–Ni(s)": [1.93, 2.14], "B3–Al(s)": [2.33, 2.35]}, "own_bonds_Å": {"B1–B2": 1.59, "B2–B3": 1.59}, "bader_charge_e": -1.6, "bader_charges_e": {"B1": -0.71, "B2": -0.18, "B3": -0.71}, "work_function_eV": {"clean": 4.89, "with_it": 5.25}, "d_band_centre_of_the_bonded_atoms_when_clean_eV": -1.53, "largest_move_of_a_slab_atom_Å": 0.2, "wavenumbers_cm-1": "149 305 324 391 421 441 462 921 1214", "poses_and_their_eV_above_it_on_the_structures_mesh": [["B to 2 Al and 2 Ni; B to 2 Al and 1 Ni (×2)", -0.01], ["B to 2 Al and 2 Ni (×2); B to 1 Ni", 0.0]], "structure_Å": "B1 0.00 0.00 1.21; B2 -0.85 -1.23 1.75; B3 -1.73 -2.44 1.21; Al(s) -1.68 1.18 0.07; Al(s) 1.65 -1.18 0.07; Ni(s) 0.85 1.23 -0.01; Ni(s) -0.89 -1.20 -0.31; Al(s) -0.06 -3.61 0.07; Al(s) -3.40 -1.25 0.07; Ni(s) -2.60 -3.66 -0.01"}, "run_times": ["a search for a fragment's poses with the learned potential PET-MAD (67 atoms): 250 s on 16 vCPUs (AMD EPYC).", "relaxations with a learned potential, and not DFT (67 atoms): 18 s on one shared H100.", "rev-vdW-DF2 relaxation of a slab, 3 runs (64 to 67 atoms): 23 to 29 s each on 16 vCPUs (AMD EPYC).", "rev-vdW-DF2 single point on a slab, with a search for lower electronic states, 4 runs (64 to 67 atoms): 11 to 305 s each on 16 vCPUs (AMD EPYC, Intel Xeon).", "r²SCAN+rVV10 single point on a slab, with a search for lower electronic states, 2 runs (64 to 67 atoms): 55 to 116 s each on 16 vCPUs (AMD EPYC).", "optB88-vdW single point on a slab, with a search for lower electronic states, 2 runs (64 to 67 atoms): 19 to 77 s each on 16 vCPUs (AMD EPYC, Intel Xeon).", "RPBE single point on a slab, with a search for lower electronic states, 2 runs (64 to 67 atoms): 16 to 18 s each on 16 vCPUs (AMD EPYC).", "rev-vdW-DF2 force constants of an adsorbate by finite differences in the DFT code (67 atoms): 241 s on 16 vCPUs (AMD EPYC)."]}